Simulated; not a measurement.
{"material": "amorphous Al₆₄P₂₅B₁₁ oxide", "family": "silicate glasses and oxynitrides", "design": {"base": "Al", "second": "P", "second_percent": 25, "third": "B", "third_percent": 11, "fourth": null, "fourth_percent": 0, "nitrogen": 0}, "nominal_atomic_percent": {"Al": 23.27, "B": 4.0, "O": 63.64, "P": 9.09}, "method": "One cell of this glass, which learned potentials quenched from the melt and DFT then relaxed. One cell's values scatter about the glass's. Springs kept the hot anions from pairing. So fast a quench leaves more disorder than a real glass has, and the composition may really crystallise or unmix. VASP then calculated the cells in r²SCAN+rVV10 at one k-point, without spin. A learned potential proposes how the ions follow a strain or a field, and directions in which it slides are pinned. That can leave one cell's modulus a fifth too high. The moduli are Voigt's averages, an upper bound. Neighbours are counted within 1.32 times the cation's usual distance to its three nearest anions, and their means are over the cations. The mean bond length averages each kind of bond's median. The formation energy is from the elements' crystals and molecules, with no correction. The electrons' responses are plain r²SCAN's. The spectrum is of independent electrons on a finer mesh, with the empty bands raised by HSE06's shift. Tauc's line is fitted where α is 30,000 to 200,000 per cm, and no gap is given where it ends well below the cells' lowest transitions. The index is at 633 nm, from ε∞ in a finite field, with that spectrum's dispersion.", "check_against_measurements": {"summary": "Against measurements on dense films and bulk glasses of oxides and oxynitrides, this method's mean error, and its root-mean-square error in a change, were: density 1% low and 5% (45 cases); Young's modulus 18% low and 21% (29 cases); index 1% high and 3% (34 cases); dielectric constant κ 3% low and 37% (76 cases); Tauc gap 13% low and 23% (31 cases, and 1 with no value). Over amorphous materials of all sorts, they were 1% high and 2% for 50 bond lengths, and 1% high and 13% for 53 coordination numbers. No formation energy or thermal conductivity was compared.", "properties": {"density": {"bar": "met", "least_change_taken_as_resolved": "12%"}, "Young's modulus": {"bar": "missed, with an error in a change of 21% (23% among films), against a bar of 11% and 64% for predicting no change", "least_change_taken_as_resolved": "26%"}, "refractive index": {"bar": "missed, with an error in a change of 4.1% among films, against a bar of 3.5% and 19% for predicting no change", "least_change_taken_as_resolved": "7%"}, "dielectric constant κ": {"bar": "missed, with an error in a change of 37% (45% among films), against a bar of 15% and 90% for predicting no change", "least_change_taken_as_resolved": "57%"}, "Tauc gap": {"bar": "missed, with an error in a change of 23%, against a bar of 9% and 39% for predicting no change", "least_change_taken_as_resolved": "26%"}, "mean bond length": {"bar": "missed, with an error in a change of 2.7% among films, against a bar of 2% and 22% for predicting no change", "least_change_taken_as_resolved": "4%"}, "mean coordination number": {"bar": "missed, with an error in a change of 13% (15% among films), against a bar of 10% and 69% for predicting no change", "least_change_taken_as_resolved": "17%"}}}, "atoms_in_the_cell": {"Al": 23, "B": 4, "O": 63, "P": 9}, "density_g_per_cm3": 2.929, "youngs_modulus_gpa": 94.29, "mean_coordination": 4.278, "mean_bond_length_angstrom": 1.709, "formation_energy_ev_per_atom": -2.898, "static_dielectric_constant": 7.763, "refractive_index": 1.616, "tauc_gap_ev": 6.521, "bulk_modulus_gpa": 73.759, "shear_modulus_gpa": 36.633, "electronic_dielectric_constant": 2.578, "hse06_gap_between_levels_at_gamma_ev": 5.735, "failures": [], "structure_from_the_learned_potential": {"cubic_cell_side_angstrom": 10.346, "positions_angstrom": {"Al": [[7.385, 1.514, 6.425], [6.533, 1.69, 3.142], [9.069, 9.907, 1.076], [7.976, 3.928, 1.294], [6.423, 9.223, 0.595], [9.53, 6.799, 7.566], [8.402, 3.6, 4.782], [10.049, 7.596, 2.807], [10.123, 2.295, 10.282], [3.2, 5.028, 3.532], [5.785, 10.212, 7.873], [5.155, 4.798, 10.114], [7.147, 1.916, 10.002], [5.205, 7.598, 8.501], [0.689, 1.977, 7.647], [2.036, 4.067, 9.234], [2.269, 9.093, 3.731], [1.78, 9.028, 0.884], [6.785, 4.713, 8.143], [0.727, 9.802, 8.89], [4.233, 1.559, 6.587], [3.942, 7.604, 6.23], [3.149, 1.231, 9.474]], "B": [[9.184, 3.886, 7.501], [8.105, 9.565, 3.59], [8.504, 9.224, 6.033], [1.826, 3.379, 1.675]], "O": [[2.004, 5.157, 4.789], [7.175, 0.048, 3.081], [3.025, 10.065, 2.265], [8.871, 8.214, 6.859], [1.241, 3.311, 0.38], [6.877, 2.5, 1.544], [9.19, 9.252, 2.743], [8.569, 3.01, 6.606], [9.094, 7.016, 9.237], [9.928, 1.254, 1.477], [5.846, 6.04, 8.907], [6.954, 1.229, 8.325], [3.121, 8.286, 4.954], [1.263, 0.051, 7.186], [0.103, 9.313, 0.191], [0.884, 1.987, 5.884], [4.267, 0.811, 8.221], [6.02, 4.205, 6.646], [6.068, 6.523, 3.532], [5.146, 0.091, 0.952], [2.192, 2.404, 8.527], [2.412, 7.544, 0.061], [4.61, 4.342, 4.42], [8.578, 2.998, 10.105], [9.377, 2.06, 3.881], [7.928, 5.567, 0.544], [1.311, 8.382, 2.461], [5.308, 8.45, 6.958], [6.291, 3.608, 9.471], [4.725, 1.458, 3.023], [7.938, 8.138, 0.721], [5.752, 0.762, 6.241], [4.213, 5.853, 6.32], [2.266, 10.113, 9.826], [0.361, 6.899, 4.271], [7.547, 4.478, 3.028], [3.061, 0.758, 5.569], [5.384, 5.426, 1.384], [7.642, 0.23, 0.323], [3.378, 7.412, 8.143], [8.501, 5.064, 7.775], [2.693, 4.281, 2.058], [7.062, 2.384, 4.714], [1.061, 10.114, 4.593], [5.869, 8.991, 9.273], [8.057, 8.901, 4.765], [8.529, 0.181, 6.404], [1.523, 5.735, 8.873], [10.269, 1.093, 9.0], [5.42, 7.951, 1.526], [8.433, 6.823, 3.129], [10.011, 6.808, 1.187], [0.979, 8.046, 8.338], [3.441, 1.765, 0.829], [9.995, 4.464, 4.655], [3.753, 6.59, 2.854], [0.358, 5.969, 6.53], [3.808, 3.278, 6.499], [7.679, 5.427, 5.17], [9.635, 3.636, 1.955], [0.03, 3.578, 8.08], [3.621, 4.398, 9.655], [1.309, 2.499, 2.681]], "P": [[1.551, 0.613, 5.749], [4.665, 4.433, 5.957], [0.561, 5.614, 5.053], [7.498, 5.854, 3.74], [5.14, 6.662, 2.243], [2.06, 7.148, 8.983], [8.745, 6.846, 0.343], [10.104, 2.351, 2.624], [4.11, 0.776, 1.812]]}}, "structure_relaxed_by_dft": {"cubic_cell_side_angstrom": 10.341, "positions_angstrom": {"Al": [[7.382, 1.552, 6.432], [6.524, 1.696, 3.164], [9.059, 9.906, 1.069], [7.962, 3.924, 1.289], [6.413, 9.199, 0.586], [9.744, 6.977, 7.627], [8.403, 3.608, 4.798], [10.031, 7.599, 2.807], [10.102, 2.297, 10.26], [3.201, 5.006, 3.533], [5.79, 10.202, 7.866], [5.097, 4.768, 10.101], [7.127, 1.902, 10.004], [5.211, 7.581, 8.484], [0.661, 1.962, 7.622], [1.978, 4.039, 9.181], [2.27, 9.084, 3.71], [1.764, 9.028, 0.873], [6.778, 4.696, 8.165], [0.696, 9.802, 8.869], [4.234, 1.554, 6.592], [3.961, 7.588, 6.196], [3.134, 1.216, 9.46]], "B": [[9.176, 3.899, 7.54], [8.113, 9.575, 3.616], [8.591, 9.309, 6.056], [1.827, 3.361, 1.663]], "O": [[1.999, 5.142, 4.789], [7.157, 0.051, 3.137], [3.023, 10.051, 2.252], [9.004, 8.352, 6.93], [1.234, 3.291, 0.367], [6.872, 2.495, 1.565], [9.177, 9.253, 2.733], [8.597, 3.017, 6.609], [9.09, 6.999, 9.235], [9.911, 1.253, 1.462], [5.811, 6.016, 8.912], [6.957, 1.218, 8.326], [3.113, 8.272, 4.938], [1.229, 0.037, 7.163], [0.085, 9.296, 0.171], [0.898, 1.984, 5.865], [4.27, 0.797, 8.224], [6.013, 4.201, 6.657], [6.06, 6.509, 3.506], [5.141, 0.074, 0.947], [2.179, 2.366, 8.502], [2.403, 7.54, 0.059], [4.613, 4.329, 4.42], [8.553, 2.987, 10.1], [9.366, 2.064, 3.868], [7.914, 5.563, 0.545], [1.293, 8.388, 2.446], [5.31, 8.438, 6.943], [6.248, 3.579, 9.483], [4.719, 1.445, 3.012], [7.926, 8.123, 0.717], [5.759, 0.769, 6.238], [4.214, 5.843, 6.306], [2.244, 10.095, 9.801], [0.374, 6.891, 4.253], [7.557, 4.488, 3.019], [3.062, 0.744, 5.59], [5.351, 5.405, 1.372], [7.623, 0.224, 0.338], [3.374, 7.397, 8.137], [8.477, 5.028, 7.843], [2.7, 4.255, 2.061], [7.052, 2.413, 4.723], [1.074, 10.111, 4.573], [5.872, 8.976, 9.256], [8.14, 8.921, 4.805], [8.588, 0.285, 6.37], [1.497, 5.735, 8.863], [10.241, 1.088, 8.985], [5.407, 7.925, 1.51], [8.416, 6.844, 3.153], [9.991, 6.793, 1.199], [0.972, 8.015, 8.32], [3.437, 1.748, 0.818], [9.985, 4.475, 4.65], [3.743, 6.576, 2.855], [0.355, 5.977, 6.519], [3.808, 3.271, 6.494], [7.654, 5.429, 5.167], [9.626, 3.634, 1.94], [0.054, 3.577, 8.103], [3.564, 4.4, 9.609], [1.296, 2.484, 2.671]], "P": [[1.553, 0.607, 5.736], [4.668, 4.422, 5.958], [0.562, 5.615, 5.046], [7.491, 5.853, 3.737], [5.124, 6.642, 2.231], [2.077, 7.125, 8.983], [8.735, 6.835, 0.341], [10.087, 2.349, 2.61], [4.112, 0.764, 1.803]]}}, "run_times": ["melt and quench on the learned potential PET-MAD-S 1.6, 6 runs (99 atoms): 6,746 to 7,135 s each on 4 vCPUs (AMD EPYC).", "r²SCAN+rVV10 relaxation in VASP, 6 runs (99 atoms): 159 to 394 s each on 16 vCPUs (AMD EPYC, Intel Xeon).", "r²SCAN response to a field in VASP, 4 runs (99 atoms): 501 to 1,699 s each on 16 vCPUs (AMD EPYC, Intel Xeon).", "r²SCAN+rVV10 force constants in VASP, 4 runs (99 atoms): 382 to 448 s each on 16 vCPUs (AMD EPYC, Intel Xeon).", "r²SCAN+rVV10 elastic constants in VASP, 5 runs (99 atoms): 501 to 1,023 s each on 16 vCPUs (AMD EPYC, Intel Xeon).", "HSE06 levels in VASP, 4 runs (99 atoms): 103 to 158 s each on 16 vCPUs (AMD EPYC, Intel Xeon).", "r²SCAN optical spectrum in VASP, 4 runs (99 atoms): 340 to 656 s each on 16 vCPUs (AMD EPYC).", "r²SCAN+rVV10 elastic constants in VASP, with no result: 601 s on 16 vCPUs (AMD EPYC)."]}